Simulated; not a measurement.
{"property": "adsorption energy", "adsorbate": "MoO2Cl2", "adsorbate_name": "dichlorodioxomolybdenum", "adsorbate_formula": "Cl2MoO2", "surface": "a free monolayer of WS₂", "series": ["Adsorption of compounds of Mo on a free monolayer of WS₂, changing the ligands", "Adsorption of MoO2Cl2 on layered materials, changing the material"], "definition": "The energy of the slab with one adsorbate, less those of the relaxed clean slab and the free adsorbate, so that a negative one means binding. It has no zero-point, thermal or spin–orbit term.", "method": "Plane-wave PAW DFT, with a dipole correction and Gaussian smearing of 0.01 eV, extrapolated to none. r²SCAN+rVV10 relaxed the slabs at a cutoff of 570 eV with a shifted 2×2 mesh. rev-vdW-DF2, RPBE-D3, HSE06-D3 and ωB97M-V are self-consistent single points on those structures, at 510 eV (570 for ωB97M-V). D3 is the dftd3 library's, with zero damping for RPBE and Becke–Johnson damping for HSE06. The free adsorbate is in a box, at Γ. The DFT code's cutoffs are the middle of a smooth edge, and its single points have its search for lower electronic states. The slab's runs have no spin, and that with the adsorbate was tested for a magnetic state.", "slab": "The sheet has the bulk crystal's lattice, and one atom is held so that it can't drift. Its cell has 32 S and 16 W, and one adsorbate on one side, which is 0.72 per nm².", "search": "The learned potential PET-MAD with D3 and another learned potential proposed poses from 208 starts and 48 further moves. DFT took a few steps in 10 trials, and went on to relax 4. The search was for the whole molecule, and didn't look for its reactions, whose products may lie much lower. Starts were put in contact, so a barrier may lie between the gas and a structure here.", "known_errors": "Against 9 measured energies of hydrocarbons, N₂ and CO on graphite or graphene, r²SCAN+rVV10 passed our check. It missed them by 0.01 eV on average (3% of their mean), and changes between like cases by 0.02 eV (7%). The other methods' errors in the energies were 6% in rev-vdW-DF2 and 6% in RPBE-D3. None of those adsorbates had Cl or Mo, so this case counts as unchecked. In 76 adsorptions of molecules on silicon and, less often, its oxide and nitride, mostly weak ones, the mean differences from our values corrected to CCSD(T) were 8% (0.05 eV) for r²SCAN+rVV10, 10% for rev-vdW-DF2, 12% for ωB97M-V, 15% for RPBE-D3 and 17% for HSE06-D3. In 70 random cases, two searches that were at least as thorough as this one differed by over 0.05 eV in five (by up to 1.2 eV, or about 50%), and in a sixth only one of them found a minimum with the molecule whole. So a lower structure is missed in a few per cent or more. In 25 cases, 1.3 to 2 times the area moved the energy by 0.02 eV on average (1%), and 0.19 at most. In 27 cases on nine crystalline faces, a slab half as thick again moved it by 0.01 eV on average (1%) and 0.08 at most, but on rutile TiO₂(110) the thickness moved it by up to 0.3 eV (12%).", "adsorption_energy_eV": {"r²SCAN+rVV10": -0.41, "rev-vdW-DF2": -0.38, "RPBE-D3": -0.52, "HSE06-D3": -0.75, "ωB97M-V": -0.49}, "agreement": "The 5 functionals agree on the sign. They span 0.37 eV, or 90% of r²SCAN+rVV10's value.", "in_r²SCAN+rVV10": {"geometry": {"about": "A bond here is a distance within 0.4 Å of the sum of two covalent radii, or 0.3 Å with H.", "binding": "No atom of it is within bonding distance of the surface, and it has no ordinary hydrogen bond.", "pair_that_comes_nearest_to_a_bond_ang": {"adsorbate Mo to surface S": 3.68}, "height_of_its_lowest_O_over_the_outermost_S_ang": 2.81, "its_most_changed_bonds_free_and_adsorbed_ang": {"Mo–O": [[1.675, 1.679], [1.675, 1.674]], "Mo–Cl": [[2.249, 2.251], [2.249, 2.251]]}, "largest_move_in_the_slab_but_for_H_ang": {"S": 0.01}, "shortest_distance_to_its_periodic_images_ang": 8.94}, "parts_of_the_energy_eV": {"straining_the_slab": 0.0, "straining_the_adsorbate": 0.0, "joining_the_two_in_those_shapes": -0.41}, "rVV10's_term_within_the_whole_eV": -0.3, "bader_charges_e": {"net_on_the_adsorbate's_atoms": -0.02}, "dipole_of_the_free_adsorbate_debye": 1.22, "shift_of_the_vacuum_level_on_adsorption_eV": 0.15, "vibrations": {"about": "Harmonic and unscaled. The slab is fixed. Modes against the surface are rough, and those under 100 cm⁻¹ aren't listed.", "free_per_cm": [1036, 1007, 458, 440, 344, 240, 207, 177, 117], "adsorbed_per_cm": [1031, 998, 454, 437, 346, 243, 207, 174, 116], "change_of_zero_point_energy_on_adsorption_eV": 0.01}, "structure": {"about": "In Å, from the slab's nearest atom, with z along the outward normal.", "cell_ang": [[12.682, 0.0, 0.0], [-6.341, 10.983, 0.0], [0.0, 0.0, 24.0]], "adsorbate": ["Mo 0.32 0.19 3.66", "O 1.58 0.91 2.81", "O 0.68 0.39 5.28", "Cl 0.24 -2.02 3.23", "Cl -1.63 1.22 3.23"], "nearest_atoms_of_the_slab": ["S 0.00 0.00 0.00", "S 1.59 2.75 0.00", "S 3.17 0.00 0.00", "S -1.58 2.75 -0.01", "S 1.59 -2.75 -0.01", "S -1.58 -2.75 0.00", "S -3.17 0.00 0.00", "W 1.59 0.92 -1.56", "S 4.76 2.75 0.00", "S -4.75 2.75 0.00"]}}, "orbital_levels_from_the_vacuum_eV": {"about": "A thin slab's edges differ from a thick crystal's, and may be those of either face. An empty level within 1.2 eV of the vacuum is left out.", "r²SCAN+rVV10": {"clean_slab_over_the_whole_zone": {"highest_filled": -5.95, "lowest_empty": -3.98}, "free_adsorbate": {"highest_filled": -8.68, "lowest_empty": -4.51}, "clean_slab_on_the_mesh": {"highest_filled": -6.01, "lowest_empty": -3.9}, "with_the_adsorbate_on_the_mesh": {"highest_filled": -6.14, "lowest_empty": -4.58, "shares_of_those_on_the_adsorbate": [0.01, 0.98]}}, "HSE06": {"clean_slab_over_the_whole_zone": {"highest_filled": -6.12, "lowest_empty": -3.79}, "free_adsorbate": {"highest_filled": -9.54, "lowest_empty": -4.26}, "clean_slab_on_the_mesh": {"highest_filled": -6.19, "lowest_empty": -3.69}, "with_the_adsorbate_on_the_mesh": {"highest_filled": -6.35, "lowest_empty": -4.31, "shares_of_those_on_the_adsorbate": [0.0, 0.98]}}}, "runs_below": "They are those on the slab with its adsorbate, and any that ran out of memory. The references' had like inputs, and are left out with their warnings. The first steps were stopped after six on purpose, which the DFT code can call a failure.", "run_times": ["relaxations with a learned potential, and not DFT (53 atoms): 9 s on one shared H100.", "search for poses with the learned potential PET-MAD-S 1.6.0 and D3 (53 atoms): 729 s on 16 vCPUs (AMD EPYC).", "r²SCAN+rVV10 first steps from several poses in the DFT code, 3 runs (53 atoms): 295 to 453 s each on 8 vCPUs (AMD EPYC).", "r²SCAN+rVV10 relaxation (53 atoms): 54 s on 8 vCPUs (AMD EPYC).", "r²SCAN+rVV10 forces at displaced structures, for vibrations, in the DFT code (53 atoms): 1,169 s on 8 vCPUs (AMD EPYC).", "r²SCAN+rVV10 single point, 2 runs (53 atoms): 272 to 414 s each on 8 vCPUs (AMD EPYC).", "rev-vdW-DF2 and RPBE single points (53 atoms): 66 s on 8 vCPUs (AMD EPYC).", "HSE06 single point (53 atoms): 21 s on one H200.", "ωB97M-V single point (53 atoms): 38 s on one H200."]}